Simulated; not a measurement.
{"formula": "GeS2", "space_group": "P2_1/c", "property": "the band gap in LAK, TASK, mTASK or HLE17, semilocal stand-ins for a hybrid", "method": {"name": "a meta-GGA made for gaps, starting from the crystal as relaxed in r²SCAN+rVV10", "program": "VASP 6.6.1", "settings": {"functional": "TASK"}, "run_in": "TASK", "in_general": "Each meta-GGA is self-consistent on the ground state's structure and magnetic order, without spin–orbit coupling. Against measured gaps, our mean signed errors for s–p semiconductors and for insulators over 4.5 eV were: TASK +0.1 and −0.5 eV, mTASK +0.4 and +0.5, LAK −0.2 and −2.4, HLE17 −0.3 and −1.7, and r²SCAN −0.6 and −2.5. All were low for oxides with empty d shells, and TASK averaged −0.7 in oxides and fluorides. VASP gives the levels, and our own scripts find the band edges. Any check in GPAW calls Libxc through a wrapper of our own for LAK and HLE17, and makes some of its PAW files afresh."}, "values": {"band_gap_in_TASK_in_eV": 3.33, "excess_of_the_least_direct_gap_over_the_band_gap_in_TASK_in_eV": 0}, "structure": {"cell": {"a": 6.719, "b": 16.122, "c": 11.445, "beta": 90.79}, "sites": [["Ge", "4e", 0.1576, 0.1527, 0.279], ["Ge", "4e", 0.1734, 0.6925, 0.7761], ["Ge", "4e", 0.329, 0.1516, 0.7208], ["Ge", "4e", 0.3399, 0.5026, 0.7045], ["S", "4e", 0.0731, 0.1691, 0.5998], ["S", "4e", 0.1686, 0.6772, 0.2133], ["S", "4e", 0.1763, 0.6091, 0.622], ["S", "4e", 0.2213, 0.0364, 0.3779], ["S", "4e", 0.2727, 0.1129, 0.1053], ["S", "4e", 0.3293, 0.2442, 0.8633], ["S", "4e", 0.3332, 0.0257, 0.8006], ["S", "4e", 0.4202, 0.6677, 0.9019]], "relaxed_in": "r²SCAN+rVV10", "starting_structure": "a measured one from the Crystallography Open Database"}, "notes_on_the_results": {"notes": ["Band gap in TASK, by VASP, on the structure that r²SCAN+rVV10 gave: 3.33 eV, direct, at Γ.", "Band gap in r²SCAN+rVV10 itself, by our DFT code in the ground state: 2.72 eV, direct, at a point near k = (0, 0, 0.11). Here k is in the reciprocal axes of the conventional cell."]}, "run_times": {"this_calculation": ["VASP, TASK ground state and band-edge search (48 atoms, 8 k-points): 74 min on 16 vCPUs (Intel Xeon)."]}}